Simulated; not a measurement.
{"formula": "Cs2NaCaBr5", "space_group": "Cmc2_1", "property": "orbital make-up of the electronic states", "method": {"name": "r²SCAN+rVV10, with Löwdin's projections of the states", "program": "our DFT code", "known_error": "In our tests on 61 crystals, our DFT code and VASP agreed within 0.05 eV on a centre and 1 point on a share nine times in ten, but another choice of orbitals often changes a share by 10 to 60% of itself, and typically moves a centre by 0.1 eV, or by 0.3 for an early metal's d and 0.7 for a metal's p."}, "notes": ["Our DFT code projects the states on free atoms' orbitals, made orthogonal by Löwdin's method, and our own script averages over energy, so counts and shares are approximate.", "A shell's centre is the mean energy of the middle 80% of its filled states, over all its element's atoms, and its marks are the means around their 10% and 90% points. Its count includes its share of the bonds, so a formally empty shell has one too.", "Energies are from the valence-band top, and states are counted down to −17 eV. A shell may have gaps between its marks, so its centre is a mean and needn't be a level. Weight in a distant band can pull a mark far out, and the centre too.", "The shares of the highest filled and the lowest empty state are means over any states that are degenerate with them. Those within 0.3 eV can differ, since a flatter band nearby can outweigh that state.", "The empty d shell of Ca is projected on for the shares, and not for the counts.", "The empty d shell of Cs isn't projected on, so the other atoms' shares take in part of that weight.", "The d shell of Ca is wide enough to take in part of the neighbours' states, so its weight in the filled states can be too high.", "These states are calculated without spin–orbit coupling, which would split Br 4p and Cs 5p.", "The remaining notes are on the crystal's structure and ground state.", "The gap of a halide in r²SCAN+rVV10 is typically 25 to 35% too narrow, by our tests."], "caution": "Some of these results are doubtful; see the notes after them.", "values": {"filled_shells": {"Cs 5p": {"electrons_per_atom": 6.0, "centre_eV": -6.37, "lower_mark_eV": -6.5, "upper_mark_eV": -6.2}, "Br 4p": {"electrons_per_atom": 5.8, "centre_eV": -0.96, "lower_mark_eV": -1.8, "upper_mark_eV": -0.2}}, "shares_within_0.3_eV_of_the_valence_band_top_percent": {"Br 4p": 96, "the rest": 3}, "shares_within_0.3_eV_of_the_conduction_band_bottom_percent": {"Ca 3d": 47, "Br 4p": 2, "the rest": 52}, "shares_of_the_highest_filled_state_percent": {"Br 4p": 98, "the rest": 2}, "shares_of_the_lowest_empty_state_percent": {"Ca 3d": 11, "the rest": 89}}, "structure": {"cell": {"a": 4.499, "b": 19.505, "c": 14.817}, "sites": [["Cs", "4a", 0, 0.1074, 0], ["Cs", "4a", 0, 0.1399, 0.3912], ["Na", "4a", 0, 0.4875, 0.2234], ["Ca", "4a", 0, 0.2061, 0.6803], ["Br", "4a", 0, 0.0619, 0.6339], ["Br", "4a", 0, 0.2828, 0.053], ["Br", "4a", 0, 0.3143, 0.3075], ["Br", "4a", 0, 0.3551, 0.6933], ["Br", "4a", 0, 0.4937, 0.9062]], "relaxed_in": "r²SCAN+rVV10", "starting_structure": "a calculated one from the Alexandria database"}, "ground_state": {"method": "r²SCAN+rVV10", "program": "our DFT code", "energy_above_hull_meV_per_atom": 47, "magnetic_order": "none"}, "notes_on_the_results": {"notes": ["The highest energy at which Cs 5p holds most of the states is −6.12 eV, and the next band begins 3.85 eV above that.", "The rest of the states lies in shells that aren't named, such as most elements' outer s, or in no orbital, as between the atoms. At the conduction-band bottom it is so large that the named shells are a poor description. Most metals' empty p shells aren't projected on, so their neighbours' counts and shares take in part of that weight.", "The remaining notes are on the crystal's structure and ground state.", "The crystal's relaxation moved far from the starting structure."]}, "run_times": {"this_property": ["Our DFT code, r²SCAN+rVV10 single point with density of states, 2 runs (18 atoms, 108 k-points, 676-point k-mesh for the density of states): 80 s to 3.5 min each on 16 vCPUs.", "Of these, the runs added for the analysis of the shells (methods run: r²SCAN+rVV10) used 21 vCPU-minutes.", "Of these, the runs added for the analysis of the band edges (methods run: r²SCAN+rVV10) used 57 vCPU-minutes.", "A calculation may also rest on runs that weren't added for it."]}}